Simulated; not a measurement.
{"formula": "Pd6ZnAl", "space_group": "Cmmm", "property": "relaxed structure and formation energy", "method": {"name": "r²SCAN", "program": "dft", "known_error": "On alloys and other crystals with few anions or none in our tests, it missed measured formation enthalpies by 0.05 eV per atom and volumes by 1.5% on average. Its competing phases and elements may have used any of our builds. Put on one zero, their energies agreed within 0.13 meV per atom in nine of ten, but about one magnetic run in fifty ended in another state."}, "notes": ["A learned potential took the relaxation's first steps, and DFT finished it. No distortion of lower symmetry was looked for, except any that an order of spins or orbitals brings, so the crystal may be unstable against one.", "The hull is built from a list of measured and predicted phases of these elements, in the same method. Most of those were relaxed by a learned potential and then loosely by DFT, which in a few left the potential's cell as it was.", "In our tests the cohesive energies of 22 transition metals missed by 0.4 eV per atom on average, and a compound carries its elements' errors in proportion.", "The states at the Fermi level are averaged over about 0.1 eV.", "A label such as Pd1 counts that element's sites, in the structure's order.", "The formation energy is relative to fcc Pd (ferromagnetic in r²SCAN, unlike the real metal; the moments lower that metal by about 10 meV per Pd atom), hcp Zn and fcc Al.", "Our list of phases has no other structure of this formula, so none was compared."], "values": {"formation_energy_eV_per_atom": -0.478, "energy_above_hull_meV_per_atom": 38, "cohesive_energy_eV_per_atom": 4.19, "band_gap_eV": 0.0, "states_at_fermi_level_per_eV_per_atom": 0.53, "unenhanced_sommerfeld_coefficient_mJ_per_K2_per_mol_of_atoms": 1.25, "density_g_per_cm3": 10.39, "volume_Å3_per_atom": 14.6, "magnetic_order": "none", "dimensions_of_bonding": 3, "is_polar": false, "nearest_neighbours_Å": {"Pd–Al": 2.52, "Pd–Zn": 2.54}, "neighbours": {"Pd1": "2 Zn at 2.66 Å, 2 Al at 2.66 Å and 8 Pd (4 at 2.82 and 4 at 2.84 Å) [cuboctahedron]", "Pd2": "2 Al at 2.52 Å, 9 Pd at 2.72 to 2.87 Å and 2 Zn at 3.09 Å", "Pd3": "2 Zn at 2.54 Å, 9 Pd at 2.72 to 2.95 Å and 2 Al at 3.10 Å", "Zn": "12 Pd (4 at 2.54, 4 at 2.66 and 4 at 3.09 Å)", "Al": "12 Pd (4 at 2.52, 4 at 2.66 and 4 at 3.10 Å)"}, "shortest_distances_of_other_pairs_Å": {"Zn–Al": 3.73}, "lowest_mixture_of_other_formulas": [{"formula": "Pd5Al", "space_group": "Pnma", "share_of_atoms": 0.438, "formation_energy_eV_per_atom": -0.463, "structure_is_from": "the Materials Project"}, {"formula": "Pd2Zn", "space_group": "Pnma", "share_of_atoms": 0.375, "formation_energy_eV_per_atom": -0.48, "structure_is_from": "the Materials Project"}, {"formula": "Pd13Al5", "space_group": "C2/m", "share_of_atoms": 0.188, "formation_energy_eV_per_atom": -0.714, "structure_is_by_analogy": true}], "energy_above_that_mixture_meV_per_atom": 38}, "structure": {"cell": {"a": 7.463, "b": 7.567, "c": 4.137}, "sites": [["Pd", "4e", 0.25, 0.25, 0], ["Pd", "4h", 0.3075, 0, 0.5], ["Pd", "4j", 0, 0.1949, 0.5], ["Zn", "2a", 0, 0, 0], ["Al", "2b", 0.5, 0, 0]], "relaxed_in": "r²SCAN", "before_relaxation": {"source": "a calculated one from the Alexandria database", "space_group": "Cmmm", "cell": {"a": 7.501, "b": 7.665, "c": 4.179}, "sites": [["Pd", "4e", 0.25, 0.25, 0], ["Pd", "4h", 0.3068, 0, 0.5], ["Pd", "4j", 0, 0.1968, 0.5], ["Zn", "2a", 0, 0, 0], ["Al", "2b", 0.5, 0, 0]]}}, "notes_on_the_results": {"notes": ["No lower state came from starting with parallel or opposed spins."]}, "run_times": {"relaxation_and_ground_state": ["The learned potential PET-MAD, first guess at the structure, which DFT may not use (8 atoms): 15 s on 4 vCPUs (AMD EPYC).", "r²SCAN single point, 10 runs (8 atoms): from 10 s (300 k-points, light settings) to 34 s (300 k-points, spin-polarised, light settings) on 4 vCPUs (AMD EPYC), summing to 2.9 min.", "r²SCAN single point, 3 runs (16 atoms, spin-polarised, light settings): from 11 s (150 k-points) to 14 s (160 k-points) on 16 vCPUs (AMD EPYC), summing to 38 s.", "r²SCAN relaxation, 2 runs (8 atoms): 10 s (300 k-points, 6 steps) and 12 s (800 k-points, 4 steps) on 16 vCPUs (AMD EPYC).", "r²SCAN single point with band energies (8 atoms, 360 k-points, bands at 305 k-points): 12 s on 16 vCPUs (AMD EPYC).", "Together these used 32 vCPU-minutes."]}}